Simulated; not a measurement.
{"title": "Selective deposition: binding and first reactions of PH₃ [phosphine] on methylated amorphous SiO₂ (a model of SiOCH), with 2.8 Si–CH₃ and 1.4 OH per nm²", "notation": "A star marks what is bound to the surface.", "series": [{"series": "Selective deposition: PH₃ [phosphine] on each surface", "what_changes": "the surface"}, {"series": "Selective deposition: each precursor on methylated amorphous SiO₂ (a model of SiOCH), with 2.8 Si–CH₃ and 1.4 OH per nm²", "what_changes": "the precursor"}], "method": {"slab": "The slab was cut from a glass that the learned potential PET-MAD-S 1.6 quenched from the melt, and that r²SCAN+rVV10 relaxed to zero stress. Its lower part is held, and the cut bonds there are capped with H or OH. That potential chose which silanols to condense, and CH₃ then took the place of four of the six OH that were left. One OH lies in the open, and the other is sheltered, on a Si that also bears a CH₃. r²SCAN+rVV10 relaxed that, and found none of a learned potential's annealed forms lower. For this record DFT relaxed all but the 34 held atoms of the slab's 109 (Si₂₉C₄H₂₀O₅₆), in a periodic cell of 12.05 by 12.04 Å at 91° (1.45 nm²) that is 27.5 Å high.", "dft": "Plane-wave PAW DFT, with a cutoff of 540 eV (around which the plane waves fade out), the Γ point alone, Gaussian smearing of 0.01 eV and a dipole correction. Each gas is one molecule in a box, at the same cutoff. Structures were converged on r²SCAN+rVV10's own forces, to 0.03 eV/Å unless a doubt says otherwise, by our optimiser, in which a learned potential only chooses the next point. Each energy is then a single point with a search for lower electronic states, magnetic ones included. The values in HSE06-D3(BJ), optB88-vdW, rev-vdW-DF2 and ωB97M-V are such single points on r²SCAN+rVV10's structures, and not those methods' own minima or saddles.", "search_for_poses": "Poses of the whole molecule were proposed by the learned potential PET-MAD-S 1.6.0 and another learned potential, from 208 starts and by brief heating. DFT relaxed 6 of the lowest. The bound state is the lowest that stayed whole, of those and of the reactions' own starts, and a lower one may exist.", "search_for_reactions": "The sorts of reaction were chosen by rule, from the molecule's groups and the face's sites. Each was searched with the potential PET-MAD (PET-MAD-S 1.6, learned from r²SCAN without spin), with D3(BJ) added, from many docked starts at a few sites of each kind and from the lowest poses, by climbing from half-made bonds and by driving them. A second search with a learned potential proposed further paths. DFT followed the likeliest paths of the likeliest sorts, going by their tops and by how firmly their products are held. A product is its own path's, and a lower one may lie at another site. A saddle has a negative curvature in DFT, and was followed down on both sides. No barrier was searched for between the gas, the bound state and a path's own start. A lower path, or another reaction altogether, may exist.", "warnings": "The optimiser's points go through the program's interface for dynamics, which can warn of a trajectory's energy whenever the search jumps to an unrelated structure. A real change of electronic state at a given structure shows against its single point, and is then listed as a doubt.", "states": "All of these are r²SCAN+rVV10's, unless a key names another method. An atom's number is its place in the cell, and a bonded neighbour is any atom within about 1.3 times the sum of the covalent radii, which at a saddle can be a mere contact. Energies count from the surface before the step, with any arriving gas far away. An imaginary wavenumber is from DFT's curvature along a direction that the optimiser's model gave, so its size is a lower limit. A slab's gap and edges are those of the whole thin slab at its k-points, surface states and underside included, so they aren't the material's own. Where a molecule has no bound empty level, its LUMO is a state of its box. The dipole is the whole cell's, and is positive where its positive end is on top. Lists of vibrations hold the other atoms still, and so can give a smaller imaginary one. Positions are those of the molecule and the atoms that hold it, with the vacuum along +z."}, "known_errors": ["This method's transition states missed our check against measurements: r²SCAN+rVV10 put 18 of 19, mostly of small molecules on silicon and metals, lower against the gas than experiments do, and was off by 0.38 eV on average (76% of their mean size, or 3.7 decades in a rate at 250 °C), and rev-vdW-DF2 by 0.30 eV (59%). A second check judged r²SCAN+rVV10's mean errors by pass marks that we fixed beforehand. Its measurements are mostly of small molecules, and its desorptions mostly of weakly bound ones, near 200 K. The 55 free-energy barriers to desorption from metals were 22% off, mostly too high, which passes, but is no better than guessing one value for all (rev-vdW-DF2 was 30% off, mostly too low, and misses). Without Au and Ag r²SCAN+rVV10's error is 32%, which would miss. The 31 on bare oxides and graphite were 18% off, which passes (rev-vdW-DF2 was 29% off, and misses). The 20 prefactors of desorption were 1.5 decades off, mostly too high, which only just passes, but is no better than guessing one value for all. The 16 free-energy barriers to a first reaction on metals were 26% off, mostly too low, which misses (rev-vdW-DF2 was 26% off, mostly too low, and misses). The 14 free-energy barriers to a layer's decomposition on metals were 51% off, mostly too high, which misses, and is no better than guessing one value for all (rev-vdW-DF2 was 50% off, and misses). The worst was four times too high, in a perfect layer that left its fragments no free site, and 3 more layers gave no value. The 10 chances that a precursor reacts at a collision were 4.2 decades off, too high in 8, which misses, and is no better than guessing one value for all (rev-vdW-DF2 was 4.0 decades off, too high in 8, and misses). About half of those references are our estimates from the dose that saturates a face, whereas the calculation is for its best site. The 12 chances that H₂ or CH₄ reacts at a collision with a metal were 1.6 decades off, too high in 12, which passes (rev-vdW-DF2 was 1.0 decades off, too high in 10, and passes). The 43 full layers' densities were 27% off, which misses. On metals the outcome was right for 42 of 43 molecules that react on heating, and 18 of 27 that leave whole, which misses. Another 5 of its slowest cases hadn't ended. No rate was checked for a precursor of Mo, Ru or Hf, on a native oxide, or for any precursor on a layer.", "In r²SCAN+rVV10, 39 bound states moved by 0.02 eV on average (1% of the binding), and by 0.2 eV at most. The tops of 34 fastest reactions moved by 0.11 eV (11% of the barrier): four were lower by 0.1 to 0.5 eV, and three were higher, the worst by 0.8 and 1.2 eV. Once a slower reaction's top fell by 0.5 eV, which made it the fastest. Both searches share their potentials and their rules for sites, so they can miss the same path.", "Outside the rates, energies are electronic ones, extrapolated to no smearing, with no zero-point, thermal or entropy terms and no spin–orbit coupling. They hold for this slab and coverage, and the slab's size wasn't varied for this case.", "The face is one ideal slab, without steps, defects or impurities other than any that its description names, and it carries one such molecule in each cell.", "These are calculated steps on ideal slabs, and no forecast of whether or where a film grows, even where the methods agree. A rule that we built on such steps called 22 of 50 published cases of selective deposition rightly (44%), where always saying “no selectivity” gets 25.", "The SiOCH slab may not be in its lowest form. "], "doubts": ["This is one patch of 1.5 nm² of one glass, whose sites differ from each other and from other patches'. It has strained small rings, and hollows about 5 Å deep. Its methyls are all on top, where a real low-k film also has them inside, and often pores."], "binding": {"value": {"quantity": "adsorption energy, which is negative where it binds. With its sign turned it's the barrier to desorption, if none lies in the way of adsorption", "eV": {"r²SCAN+rVV10": -0.41, "HSE06-D3(BJ)": -0.51, "optB88-vdW": -0.5, "rev-vdW-DF2": -0.41, "ωB97M-V": -0.41}, "agreement": "The slab's 5 methods with dispersion agree on the sign, and span 0.10 eV, or 24% of r²SCAN+rVV10's value."}, "relaxed_poses_above_the_lowest_in_r²SCAN+rVV10_eV": "0.00, 0.00, 0.00, 0.00, 0.00, 0.07. These are the relaxations' own energies, before any search for a lower magnetic state.", "held_by": "1 hydrogen bond between its P and the face's H", "shortest_distances_Å": {"its P to the face's H": 2.46}, "states": {"the surface alone": {"bonded_neighbours_Å": {"O106": "H107 0.96, Si71 1.62", "H107": "O106 0.96"}, "bader_charges_e": {"O106": -1.43, "H107": 0.61}, "gap_eV": {"r²SCAN+rVV10": 6.29, "HSE06-D3(BJ)": 7.33}, "band_edges_from_the_vacuum_eV": {"r²SCAN+rVV10": {"highest_filled": -7.73, "lowest_empty": -1.43}, "HSE06-D3(BJ)": {"highest_filled": -8.57, "lowest_empty": -1.24}}, "dipole_e_Å": -0.13}, "the free molecule": {"bonded_neighbours_Å": {"P110": "H111 1.42, H113 1.42, H112 1.42"}, "bader_charges_e": {"P110": 1.52}, "homo_lumo_gap_eV": {"r²SCAN+rVV10": 6.77, "HSE06-D3(BJ)": 6.92}}, "the bound molecule": {"bonded_neighbours_Å": {"O106": "H107 0.97, Si71 1.61", "H107": "O106 0.97", "P110": "H111 1.42, H112 1.42, H113 1.42"}, "bader_charges_e": {"O106": -1.47, "H107": 0.61, "P110": 1.53, "sum over the atoms from the gas": 0.05}, "gap_eV": {"r²SCAN+rVV10": 5.81, "HSE06-D3(BJ)": 6.53}, "dipole_e_Å": -0.15}}, "vibrations": {"method": "r²SCAN+rVV10, harmonic, with imaginary wavenumbers written as negative", "moving_atoms": "H3P", "zero_point_energy_less_the_reactants_eV": 0.05, "wavenumbers_per_cm": [2430, 2423, 2408, 1127, 1125, 987, 220, 198, 107, 78, 71, 31]}, "positions_Å": "Si71 -1.73 0.71 14.52; O106 -0.92 0.91 15.89; H107 0.04 1.03 15.85; P110 2.33 1.93 15.78; H111 3.59 1.29 15.69; H112 2.66 2.98 14.88; H113 2.64 2.67 16.94"}, "reactions": [{"sort": "exchange of its H with the face's O–H", "equation": "O–H* + PH₃ → O–PH₂* + H₂", "reacting_bonds": {"where_the_path's_search_began": "at an OH bonded to one Si, with that group's own hydrogen", "bonds_to_form": ["H107–H112", "P110–O106"], "bonds_to_break": ["O106–H107", "P110–H112"]}, "outcome": "One saddle was found on the path.", "values": [{"quantity": "barrier, from the bound molecule to the highest saddle", "eV": {"r²SCAN+rVV10": 3.04, "HSE06-D3(BJ)": 3.16, "optB88-vdW": 2.97, "rev-vdW-DF2": 2.92, "ωB97M-V": 3.21}, "agreement": "The slab's 5 methods with dispersion span 0.29 eV, or 10% of r²SCAN+rVV10's value."}, {"quantity": "energy of the highest saddle, from the reactants apart", "eV": {"r²SCAN+rVV10": 2.63, "HSE06-D3(BJ)": 2.65, "optB88-vdW": 2.46, "rev-vdW-DF2": 2.51, "ωB97M-V": 2.8}, "agreement": "The slab's 5 methods with dispersion agree on the sign, and span 0.34 eV, or 13% of r²SCAN+rVV10's value."}, {"quantity": "reaction energy with all the products on the surface, from the reactants apart", "eV": {"r²SCAN+rVV10": 0.14, "HSE06-D3(BJ)": 0.13, "optB88-vdW": -0.04, "rev-vdW-DF2": 0.09, "ωB97M-V": 0.09}, "agreement": "The slab's 5 methods with dispersion disagree on the sign, and span 0.18 eV, or 129% of r²SCAN+rVV10's value."}, {"quantity": "reaction energy with the by-product in the gas, from the reactants apart", "eV": {"r²SCAN+rVV10": 0.18, "HSE06-D3(BJ)": 0.19, "optB88-vdW": 0.02, "rev-vdW-DF2": 0.14, "ωB97M-V": 0.14}, "agreement": "The slab's 5 methods with dispersion agree on the sign, and span 0.17 eV, or 94% of r²SCAN+rVV10's value."}, {"quantity": "desorption energy of the by-product, which includes the surface's relaxation afterwards, with no barrier searched for", "eV": {"r²SCAN+rVV10": 0.04, "HSE06-D3(BJ)": 0.06, "optB88-vdW": 0.06, "rev-vdW-DF2": 0.05, "ωB97M-V": 0.05}, "agreement": "The slab's 5 methods with dispersion agree on the sign, and span 0.02 eV, about a value near zero."}], "states": [{"state": "the path's start", "is": "a minimum", "energy_eV": -0.3, "lengths_Å": {"H107–H112": 3.47, "P110–O106": 4.71, "O106–H107": 0.96, "P110–H112": 1.42}, "bonded_neighbours_Å": {"O106": "H107 0.96, Si71 1.62", "H107": "O106 0.96", "P110": "H113 1.42, H111 1.42, H112 1.42", "H112": "P110 1.42"}, "bader_charges_e": {"O106": -1.43, "H107": 0.6, "P110": 1.51, "H112": -0.51, "sum over the atoms from the gas": 0.02}, "gap_eV": {"r²SCAN+rVV10": 5.3, "HSE06-D3(BJ)": 6.0}, "dipole_e_Å": -0.11}, {"state": "the saddle", "is": "a saddle", "energy_eV": 2.63, "lengths_Å": {"H107–H112": 1.12, "P110–O106": 1.97, "O106–H107": 1.13, "P110–H112": 1.75}, "angles_deg": {"O106–H107–H112": 132, "P110–H112–H107": 86, "H107–O106–P110": 75, "H112–P110–O106": 67}, "imaginary_wavenumber_per_cm": 1343, "bonded_neighbours_Å": {"O106": "H107 1.13, Si71 1.65, P110 1.97", "H107": "O106 1.13", "P110": "H113 1.42, H111 1.45, H112 1.75, O106 1.97", "H112": "P110 1.75"}, "bader_charges_e": {"O106": -1.44, "H107": 0.49, "P110": 1.54, "H112": -0.37}, "gap_eV": {"r²SCAN+rVV10": 3.8, "HSE06-D3(BJ)": 4.6}, "dipole_e_Å": -0.28}, {"state": "the path's end", "is": "a minimum", "energy_eV": 0.14, "lengths_Å": {"H107–H112": 0.74, "P110–O106": 1.65, "O106–H107": 2.69, "P110–H112": 4.04}, "bonded_neighbours_Å": {"O106": "Si71 1.62, P110 1.65", "H107": "H112 0.74", "P110": "H111 1.43, H113 1.43, O106 1.65", "H112": "H107 0.74"}, "bader_charges_e": {"O106": -1.62, "H107": 0.01, "P110": 1.84, "H112": -0.02}, "gap_eV": {"r²SCAN+rVV10": 5.06, "HSE06-D3(BJ)": 5.85}, "dipole_e_Å": -0.27}, {"state": "the surface after the step", "is": "a minimum", "lengths_Å": {"P110–O106": 1.65}, "bonded_neighbours_Å": {"O106": "Si71 1.62, P110 1.65", "P110": "H111 1.43, H113 1.43, O106 1.65"}, "bader_charges_e": {"O106": -1.62, "P110": 1.84}, "gap_eV": {"r²SCAN+rVV10": 5.03, "HSE06-D3(BJ)": 5.82}, "band_edges_from_the_vacuum_eV": {"r²SCAN+rVV10": {"highest_filled": -6.6, "lowest_empty": -1.57}, "HSE06-D3(BJ)": {"highest_filled": -7.17, "lowest_empty": -1.35}}, "dipole_e_Å": -0.26}, {"state": "the leaving gas", "is": "a molecule of H₂", "lengths_Å": {"H107–H112": 0.74}, "bonded_neighbours_Å": {"H107": "H112 0.74", "H112": "H107 0.74"}, "bader_charges_e": {"H107": 0.0, "H112": 0.0}, "homo_lumo_gap_eV": {"r²SCAN+rVV10": 10.91, "HSE06-D3(BJ)": 11.49}}], "vibrations_at_its_top": {"method": "r²SCAN+rVV10, harmonic, with imaginary wavenumbers written as negative", "moving_atoms": "H4OP", "zero_point_energy_less_the_reactants_eV": -0.07, "wavenumbers_per_cm": [2363, 2163, 1855, 1569, 1172, 1162, 1090, 927, 911, 664, 429, 372, 247, 168, 153, 63, 37, -1342]}, "positions_Å": {"the saddle": "Si71 10.29 0.67 14.47; O106 11.12 0.80 15.89; H107 11.19 1.68 16.60; P110 13.05 1.02 16.22; H111 13.06 0.23 15.01; H112 12.06 2.16 17.12; H113 13.45 2.17 15.49", "the surface after the step": "Si71 10.28 0.71 14.49; O106 11.12 0.92 15.87; P110 12.74 0.89 16.16; H111 13.07 -0.36 15.56; H113 13.21 1.60 15.01"}}, {"sort": "loss of a proton from its P–H to the face's O", "equation": "PH₃ → PH₂* + H*, with the H going to the face's O, opening one of the face's Si–O bonds", "reacting_bonds": {"where_the_path's_search_began": "with the molecule's H brought to an O atom bonded to two Si, and its P to a Si atom bonded to four O, across the bond between those", "bonds_to_form": ["H111–O61", "P110–Si52"], "bonds_to_break": ["P110–H111", "O61–Si52"]}, "outcome": "One saddle was found on the path. Another proposed path has a saddle 0.27 eV lower in r²SCAN+rVV10, but was passed over, as its product was poorer or its other stages higher or not found.", "values": [{"quantity": "barrier, from the bound molecule to the highest saddle", "eV": {"r²SCAN+rVV10": 2.84, "HSE06-D3(BJ)": 2.81, "optB88-vdW": 2.9, "rev-vdW-DF2": 2.81, "ωB97M-V": 2.99}, "agreement": "The slab's 5 methods with dispersion span 0.18 eV, or 6% of r²SCAN+rVV10's value."}, {"quantity": "energy of the highest saddle, from the reactants apart", "eV": {"r²SCAN+rVV10": 2.43, "HSE06-D3(BJ)": 2.3, "optB88-vdW": 2.39, "rev-vdW-DF2": 2.41, "ωB97M-V": 2.57}, "agreement": "The slab's 5 methods with dispersion agree on the sign, and span 0.27 eV, or 11% of r²SCAN+rVV10's value."}, {"quantity": "reaction energy with all the products on the surface, from the reactants apart", "eV": {"r²SCAN+rVV10": 1.39, "HSE06-D3(BJ)": 1.26, "optB88-vdW": 1.37, "rev-vdW-DF2": 1.45, "ωB97M-V": 1.39}, "agreement": "The slab's 5 methods with dispersion agree on the sign, and span 0.19 eV, or 14% of r²SCAN+rVV10's value."}], "states": [{"state": "the saddle", "is": "a saddle", "energy_eV": 2.43, "lengths_Å": {"H111–O61": 1.05, "P110–Si52": 2.7, "P110–H111": 1.93, "O61–Si52": 1.87}, "angles_deg": {"P110–H111–O61": 147, "Si52–O61–H111": 84, "H111–P110–Si52": 49, "O61–Si52–P110": 75}, "imaginary_wavenumber_per_cm": 256, "bonded_neighbours_Å": {"Si52": "O54 1.59, O53 1.64, O33 1.65, O61 1.87, P110 2.70", "O61": "H111 1.05, Si67 1.69, Si52 1.87", "P110": "H112 1.42, H113 1.43, Si52 2.70", "H111": "O61 1.05"}, "bader_charges_e": {"Si52": 3.21, "O61": -1.56, "P110": 0.53, "H111": 0.54, "sum over the atoms from the gas": 0.07}, "gap_eV": {"r²SCAN+rVV10": 4.29, "HSE06-D3(BJ)": 4.94}, "dipole_e_Å": -0.2}, {"state": "the path's end", "is": "a minimum", "energy_eV": 1.39, "lengths_Å": {"H111–O61": 0.96, "P110–Si52": 2.23, "P110–H111": 3.35, "O61–Si52": 2.46}, "bonded_neighbours_Å": {"Si52": "O54 1.61, O53 1.63, O33 1.66, P110 2.23", "O61": "H111 0.96, Si67 1.63", "P110": "H113 1.41, H112 1.42, Si52 2.23", "H111": "O61 0.96"}, "bader_charges_e": {"Si52": 3.11, "O61": -1.46, "P110": 0.42, "H111": 0.62, "sum over the atoms from the gas": 0.05}, "gap_eV": {"r²SCAN+rVV10": 5.13, "HSE06-D3(BJ)": 5.83}, "dipole_e_Å": -0.22}]}], "rates": {"about": "Rates are by transition-state theory, from each named method's energies on r²SCAN+rVV10's structures, with a value for each temperature. The spread is the range of the methods' logarithms. rev-vdW-DF2 and optB88-vdW are close kin, so their agreement shows little. Gases are ideal, with their translation, rigid rotation, symmetry number and spin. Calculated vibrations are r²SCAN+rVV10's harmonic ones, of the whole molecule and of the surface's light atoms that it engages. A small imaginary one counts as real, and any under 50 cm⁻¹ is raised to that. Estimated vibrations come from a rule of ours, which turns a gas's rigid motions into soft vibrations and is fitted to calculated ones, so their prefactors are only typical ones. On 919 calculated states, most of them outside that fit, it misses the free energy's thermal part by 12% on average (about 13-fold in a rate at 280 °C), and by far more with bulky ligands, so it's shifted to match a like calculated state where there is one. Every site is taken to cover 0.2 nm², to match the calculated one, to ignore its neighbours and to trap each molecule that strikes it while it's empty. Desorption follows from that by detailed balance. “At once” marks a constant over kT/h, about 10¹³ s⁻¹, where this theory fails and no spread is given. A reaction's rate is how fast an unreacted site is converted for good, if that were its only reaction. A product can fall back until its by-product leaves, or until a further step uses it up, which is assumed to take a second. Only the time that a site spends unreacted is counted, so a rate can exceed that step's. The rate includes the wait for a molecule, so it can't exceed the collisions, and methods that all reach that limit may still differ on the barrier. Tunnelling, other conformers and a weakly bound molecule's free gliding are left out, so the spread isn't the whole error. These are single steps on an ideal face, and not rates of growth.", "celsius": [150, 250, 350, 450], "gas_pressure_Pa": 10, "log10_collisions_with_a_site_per_second": [4.6, 4.6, 4.6, 4.5], "the_whole_molecule": {"vibrations": "calculated", "entropy_of_adsorption_J_per_mol_K_at_250_C_and_1_bar": -115, "desorption": {"log10_prefactor_per_second_at_250_C": 14.4, "arrhenius_activation_energy_eV_at_250_C": {"r²SCAN+rVV10": 0.29, "rev-vdW-DF2": 0.29, "optB88-vdW": 0.39, "HSE06-D3(BJ)": 0.39, "ωB97M-V": 0.29}, "log10_rate_constant_per_second": {"r²SCAN+rVV10": [10.9, 11.6, 12.0, 12.3], "rev-vdW-DF2": [10.9, 11.6, 12.1, 12.4], "optB88-vdW": [9.8, 10.7, 11.3, 11.7], "HSE06-D3(BJ)": [9.8, 10.7, 11.3, 11.7], "ωB97M-V": [10.9, 11.6, 12.0, 12.3], "spread": [1.1, 0.9, 0.8, 0.7]}}, "log10_share_of_sites_taken_if_it_did_not_react": {"r²SCAN+rVV10": [-6.3, -7.0, -7.5, -7.8], "rev-vdW-DF2": [-6.3, -7.0, -7.5, -7.8], "optB88-vdW": [-5.1, -6.1, -6.7, -7.1], "HSE06-D3(BJ)": [-5.1, -6.1, -6.7, -7.1], "ωB97M-V": [-6.2, -7.0, -7.5, -7.8], "spread": [1.2, 0.9, 0.8, 0.7]}}, "reactions": [{"equation": "O–H* + PH₃ → O–PH₂* + H₂", "vibrations": "calculated", "over_its_transition_state_from_the_bound_molecule": {"log10_prefactor_per_second_at_250_C": 11.2, "arrhenius_activation_energy_eV_at_250_C": {"r²SCAN+rVV10": 2.89, "rev-vdW-DF2": 2.76, "optB88-vdW": 2.81, "HSE06-D3(BJ)": 3.0, "ωB97M-V": 3.06}, "log10_rate_constant_per_second": {"r²SCAN+rVV10": [-23.2, -16.6, -12.2, -8.9], "rev-vdW-DF2": [-21.7, -15.4, -11.1, -8.0], "optB88-vdW": [-22.3, -15.9, -11.6, -8.4], "HSE06-D3(BJ)": [-24.6, -17.7, -13.1, -9.7], "ωB97M-V": [-25.2, -18.3, -13.5, -10.1], "spread": [3.5, 2.9, 2.4, 2.1]}}, "log10_reverse_rate_constant_per_second": {"r²SCAN+rVV10": [-19.1, -13.5, -9.8, -7.1], "rev-vdW-DF2": [-18.2, -12.8, -9.2, -6.6], "optB88-vdW": [-19.2, -13.7, -9.9, -7.2], "HSE06-D3(BJ)": [-19.5, -13.9, -10.1, -7.3], "ωB97M-V": [-21.7, -15.6, -11.6, -8.6], "spread": [3.5, 2.8, 2.4, 2.0]}, "desorption_of_its_by_product": {"log10_prefactor_per_second_at_250_C": 12.0, "log10_rate_constant_per_second": {"r²SCAN+rVV10": [12.7, 12.6, 12.5, 12.4], "rev-vdW-DF2": [12.5, 12.4, 12.4, 12.3], "optB88-vdW": [12.3, 12.3, 12.2, 12.2], "HSE06-D3(BJ)": [12.4, 12.3, 12.3, 12.2], "ωB97M-V": [12.5, 12.4, 12.4, 12.3], "spread": [0.4, 0.3, 0.3, 0.2]}}, "log10_chance_that_a_colliding_molecule_reacts_before_it_leaves": {"r²SCAN+rVV10": [-34.1, -28.2, -24.2, -21.3], "rev-vdW-DF2": [-32.6, -27.0, -23.2, -20.4], "optB88-vdW": [-32.1, -26.6, -22.8, -20.1], "HSE06-D3(BJ)": [-34.3, -28.4, -24.4, -21.4], "ωB97M-V": [-36.1, -29.8, -25.6, -22.4], "spread": [4.0, 3.2, 2.8, 2.3]}, "log10_rate_per_site_per_second_if_it_were_the_only_reaction": {"r²SCAN+rVV10": [-29.5, -23.6, -19.6, -16.7], "rev-vdW-DF2": [-28.0, -22.4, -18.6, -15.9], "optB88-vdW": [-27.4, -22.0, -18.3, -15.6], "HSE06-D3(BJ)": [-29.7, -23.8, -19.8, -16.9], "ωB97M-V": [-31.5, -25.2, -21.0, -17.9], "spread": [4.1, 3.2, 2.7, 2.3]}}, {"equation": "PH₃ → PH₂* + H*, with the H going to the face's O, opening one of the face's Si–O bonds", "note": "By r²SCAN+rVV10 at 150 °C its product mostly falls back, so its rate rests on the assumed further step, and would be higher if that is quicker.", "vibrations": "calculated and estimated", "over_its_transition_state_from_the_bound_molecule": {"log10_prefactor_per_second_at_250_C": 11.3, "log10_rate_constant_per_second": {"r²SCAN+rVV10": [-22.0, -15.6, -11.3, -8.1], "rev-vdW-DF2": [-21.7, -15.4, -11.1, -8.0], "optB88-vdW": [-22.7, -16.2, -11.8, -8.6], "HSE06-D3(BJ)": [-21.6, -15.3, -11.0, -7.9], "ωB97M-V": [-23.8, -17.1, -12.5, -9.2], "spread": [2.2, 1.8, 1.5, 1.3]}}, "log10_rate_per_site_per_second_if_it_were_the_only_reaction": {"r²SCAN+rVV10": [-29.6, -26.4, -24.3, -22.7], "rev-vdW-DF2": [-30.4, -27.0, -24.8, -23.1], "optB88-vdW": [-29.4, -26.3, -24.1, -22.6], "HSE06-D3(BJ)": [-28.1, -25.2, -23.2, -21.8], "ωB97M-V": [-30.1, -26.4, -24.2, -22.6], "spread": [2.3, 1.8, 1.6, 1.3]}}]}, "run_times": ["placing of the adsorbate's starts, by geometry alone: 2 s on 4 vCPUs (AMD EPYC).", "relaxations with a learned potential, and not DFT, 2 runs (113 atoms): 2 to 23 s each on one shared H100.", "anneals by molecular dynamics, and relaxations with a learned potential, and not DFT, 3 runs (111 to 113 atoms): 29 to 68 s each on one shared H100.", "search for poses with the learned potential PET-MAD-S 1.6.0 and D3 (113 atoms): 1,589 s on 16 vCPUs (AMD EPYC).", "r²SCAN+rVV10 relaxation, with the learned potential PET-MAD choosing the steps, 12 runs (109 to 113 atoms): 32 to 346 s each on 16 vCPUs (AMD EPYC, Intel Xeon).", "r²SCAN+rVV10 single point, with a search for lower electronic states, 13 runs (109 to 113 atoms): 43 to 169 s each on 16 vCPUs (AMD EPYC, Intel Xeon).", "r²SCAN+rVV10 relaxation of a molecule in the DFT code, with the learned potential PET-MAD choosing the steps, 2 runs (2 to 4 atoms): 21 to 36 s each on 8 vCPUs (AMD EPYC, Intel Xeon).", "r²SCAN+rVV10 single point of a molecule in the DFT code, with a search for lower electronic states, 2 runs (2 to 4 atoms): 22 to 42 s each on 8 vCPUs (AMD EPYC, Intel Xeon).", "search for the step's paths with the learned potential PET-MAD and D3(BJ), 2 runs (113 atoms): 2,124 to 5,179 s each on 16 vCPUs (AMD EPYC).", "first guesses at the step's saddles with the learned potential PET-MAD and D3(BJ), 2 runs (113 atoms): 234 to 632 s each on 16 vCPUs (AMD EPYC, Intel Xeon).", "searches for saddles and their ends with a learned potential, and not DFT, 6 runs (113 atoms): 26 to 184 s each on one shared H100.", "turning groups about their bonds, with no energies, 2 runs: 2 to 3 s each on 4 vCPUs (AMD EPYC, Intel Xeon).", "checks of the proposed structures with the learned potential PET-MAD and D3(BJ), 2 runs (113 atoms): 188 to 227 s each on 8 vCPUs (AMD EPYC).", "r²SCAN+rVV10 search for saddles and their ends in the DFT code, with the learned potential PET-MAD choosing the steps, 2 runs (113 atoms): 667 to 823 s each on 32 vCPUs (AMD EPYC).", "rev-vdW-DF2 single point of a molecule in the DFT code, with a search for lower electronic states, 2 runs (2 to 4 atoms): 39 to 49 s each on 8 vCPUs (Intel Xeon).", "optB88-vdW single point of a molecule in the DFT code, with a search for lower electronic states, 2 runs (2 to 4 atoms): 36 to 45 s each on 8 vCPUs (Intel Xeon).", "HSE06-D3(BJ) single point of a molecule in the DFT code, with a search for lower electronic states, 2 runs (2 to 4 atoms): 27 to 38 s each on 8 vCPUs (Intel Xeon).", "ωB97M-V single point of a molecule in the DFT code, with a search for lower electronic states, 2 runs (2 to 4 atoms): 120 to 146 s each on 8 vCPUs (Intel Xeon).", "rev-vdW-DF2 single point, with a search for lower electronic states, 2 runs (109 to 113 atoms): 32 to 61 s each on 16 vCPUs (AMD EPYC).", "optB88-vdW single point, with a search for lower electronic states, 2 runs (109 to 113 atoms): 42 to 91 s each on 16 vCPUs (AMD EPYC, Intel Xeon).", "HSE06-D3(BJ) single point, with a search for lower electronic states (109 atoms): 13 s on one H200.", "ωB97M-V single point, with a search for lower electronic states (109 atoms): 26 s on one H200.", "rev-vdW-DF2 single points on 3 structures in the DFT code, with a search for lower electronic states (113 atoms): 101 s on 16 vCPUs (AMD EPYC).", "optB88-vdW single points on 3 structures in the DFT code, with a search for lower electronic states (113 atoms): 103 s on 16 vCPUs (AMD EPYC).", "HSE06-D3(BJ) single points on 3 structures in the DFT code, with a search for lower electronic states (113 atoms): 490 s on 16 vCPUs (AMD EPYC).", "ωB97M-V single points on 3 structures in the DFT code, with a search for lower electronic states (113 atoms): 3,526 s on 16 vCPUs (Intel Xeon).", "rev-vdW-DF2 single points on 4 structures in the DFT code, with a search for lower electronic states (113 atoms): 240 s on 16 vCPUs (Intel Xeon).", "optB88-vdW single points on 4 structures in the DFT code, with a search for lower electronic states (113 atoms): 158 s on 16 vCPUs (AMD EPYC).", "HSE06-D3(BJ) single points on 4 structures in the DFT code, with a search for lower electronic states (113 atoms): 601 s on 16 vCPUs (AMD EPYC).", "ωB97M-V single points on 4 structures in the DFT code, with a search for lower electronic states (113 atoms): 1,677 s on 16 vCPUs (AMD EPYC).", "r²SCAN+rVV10 force constants by finite differences in the DFT code, 7 runs (109 to 113 atoms): 118 to 371 s each on 16 vCPUs (AMD EPYC, Intel Xeon).", "r²SCAN+rVV10 force constants by finite differences in the DFT code, 2 runs (2 to 4 atoms): 183 to 207 s each on 8 vCPUs (Intel Xeon).", "HSE06-D3(BJ) single point, with a search for lower electronic states (113 atoms): 195 s on 16 vCPUs (AMD EPYC).", "ωB97M-V single point, with a search for lower electronic states (113 atoms): 561 s on 16 vCPUs (Intel Xeon)."]}